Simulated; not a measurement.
{"formula": "Ag2P3", "space_group": "C2/m", "property": "point defect", "of": {"defect": "interstitial H"}, "method": {"name": "HSE06 supercell at one k-point, with the atoms held where r²SCAN left them after a search in PBEsol, and corrected for its size", "program": "VASP 6.6.1, with our DFT code for the band gap and the permittivities, and pydefect 0.10.1 for the correction", "known_error": "Hydrogen's levels were 0.09 eV from measured ones on average in eight semiconductors."}, "notes": ["Charges from +1 to −1 were calculated, in a supercell of 50 atoms whose images lie 9.8 Å apart. There, at one mean-value k-point, away from Γ, VASP relaxed 14 defect structures with PBEsol, and then, with r²SCAN, the best at each charge that the defect held. A relaxation stops, often at its first step in the second functional, once it is predicted to gain under 4 meV more in the first or 8 meV in the second, and that gain is counted. One that runs out of steps may have up to 50 meV left. The size correction (after Kumagai and Oba) uses a static permittivity of 13.4 to 17.9 by axis.", "Only its likeliest places were calculated, so a lower one may have been missed. Only the nearest neighbours are listed, so longer bonds may be left out.", "A shallow level's depth isn't the hybrid's own, since the model takes its mass and permittivity from the study in r²SCAN."], "caution": "Some of these results are doubtful; see the notes after them.", "structure": {"cell": {"a": 5.984, "b": 14.839, "c": 4.681, "beta": 109.64}, "sites": [["Ag", "4e", 0.25, 0.25, 0], ["Ag", "4h", 0, 0.1007, 0.5], ["P", "4i", 0.32, 0, 0.0256], ["P", "8j", 0.1698, 0.3814, 0.6846]], "relaxed_in": "r²SCAN", "starting_structure": "a calculated one, made by putting other elements into a structure from the Materials Project or the Crystallography Open Database and relaxing it with the learned potential PET-OMat"}, "values": {"host_band_gap_eV": 1.02, "stable_charges": [1, 0], "transition_levels": [{"charges": "+1/0", "above_valence_band_eV": 1.0, "below_conduction_band_eV": 0.01, "kind": "shallow donor"}]}, "ground_state": {"method": "r²SCAN", "program": "our DFT code", "energy_above_hull_meV_per_atom": 14, "magnetic_order": "none"}, "notes_on_the_results": {"notes": ["VASP then ran HSE06 on four of the defect's structures and on the perfect cell, with the atoms held. Those are the states that were stable in r²SCAN or might become so, and the hybrid hasn't tested any other charge. The valence-band top is the perfect cell's highest level, moved by r²SCAN's step from its k-point to the true top, and the gap of 1.0 eV is HSE06's by our DFT code.", "As the Fermi level rises through the gap, the defect's charge goes from +1 to 0. (+1/0) is shallow: no deeper state of its electron was found, and a hydrogen-like model with a calculated band mass of 0.24 free-electron masses binds it by roughly 0.015 eV. No negative state was found to be stable in the gap (though the crossing (+1/−1) lies only 0.07 eV inside the conduction band).", "Counting from the valence-band top, the study from r²SCAN's energies, in the same gap, has (+1/0) shallow, about 0.015 eV from the conduction-band bottom by a hydrogen-like model.", "At a charge of +1, it has 1 P at 1.44 Å.", "These further numbers aren't settled. Another state at a charge of 0 isn't counted, since some of the charge is in a band. If it is counted, then by HSE06's own states, at +1, 0 and −1, (+1/0) lies 0.21 eV inside the conduction band. The energy of so spread an electron depends on the cell. At its one k-point, the perfect crystal's lowest empty level lies 0.47 eV above the conduction-band bottom, and the electron gains up to 0.13 eV by exchange with itself.", "The remaining notes are on the crystal's structure and ground state.", "At its size, the gap in r²SCAN is typically 20 to 40% too narrow, by our tests, and can be under half the real one."]}, "run_times": {"this_property": ["Our DFT code, r²SCAN single point (10 atoms, 48 k-points): 8 s on 4 vCPUs (Intel Xeon Platinum 8488C).", "Our DFT code, HSE06 single point with band energies (10 atoms, 81 k-points, bands at 8 k-points): 2.7 min on 16 vCPUs (Intel Xeon).", "Our DFT code, r²SCAN single point with band energies (10 atoms, 108 k-points, bands at 4 k-points): 3 s on one H100 GPU.", "Our DFT code, r²SCAN DFPT Γ-point phonons, permittivity and Born charges with their ground state (10 atoms, 135 k-points, further k-points of its own for the field's response): 67 s on 16 vCPUs (AMD EPYC).", "pydefect, finite-size charge corrections, 16 runs: 2 to 3 s each on 4 vCPUs (AMD EPYC), summing to 39 s.", "Its runs, timed or not, include those on the perfect crystal, and the semilocal search for the defect's structures."]}}